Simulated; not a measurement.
{"title": "Diffusion of Ir through Hf, by vacancies", "series": ["Guests in Hf, on the host's site", "Ir in elemental metals, on the host's site"], "method": "Plane-wave PAW DFT in our DFT code, in a neutral periodic cell of the ideal crystal, of fixed size, at 0 K, with no zero-point energy or spin–orbit coupling. The learned potential PET-MAD-S 1.6 proposed starting structures, and gives none of the values. r²SCAN relaxed them with quicker settings: a 2×2×2 k-mesh, a smearing of 0.2 eV, coarser grids, larger cores for a host's late metals, and plane waves that fade out around 390 eV. r²SCAN's energies are single points at those structures, on a 5×5×5 mesh (interpolated from a coarser one) with that cutoff at 570 eV and a search for lower electronic and magnetic states, and are extrapolated from a smearing of 0.1 eV to none. PBEsol, RPBE and optB86b-vdW gave single points on the coarse mesh, with spin only where r²SCAN has moments and with those structures stretched to each one's own lattice, and take r²SCAN's correction for the mesh.", "search": "The potential found 10 forms and tried 79 paths between them. r²SCAN then made 12 relaxations, screened the saddles that could matter by single points, and made 14 climbing-image elastic bands, from bent starts. No saddle's vibrations were calculated. The search allows one vacancy, within 5.7 Å of the guest, and at most one host atom on a wrong site, so it leaves out clusters of vacancies. This is diffusion through the perfect lattice, while in a real film grain boundaries are often much faster.", "definitions": "The migration barrier is the highest saddle of the lowest path found on which the guest can travel without end, over the defect's lowest form. The pair has to travel as a whole, so the vacancy must also get round the guest, or leave it and come back. A binding energy is positive where the two attract. The activation energies are the highest saddle over the lone guest on its site, with and without the cost of making the vacancy, and hold at low temperature while few guests are paired. But where a vacancy costs less than the binding energy, most guests on these sites are paired in equilibrium, so the one with equilibrium vacancies counts from the pair, and equals the migration barrier. Clusters aren't allowed for. A guest that prefers another sort of site has to pay that difference too. A removed host atom joins the host. A relaxation volume is by how much the defect would swell the crystal at a fixed shape (which the bulk modulus also assumes), and directions are on the conventional cell's three axes.", "known_errors": "Against measurements, the main method's activation energies were 7% off on average (0.23 eV, and at worst 32% too low, for Pt in Pt) for self-diffusion in 9 metals, and 6% off on average (0.22 eV, and at worst 17% too high, for Al in Zr) for 14 solutes in Ni, W, Ti and Zr. Differences between guests in one host were off by 0.28 eV, which is 74% of their mean size, and 10 of the 11 over 0.3 eV had the right sign. That misses our mark for the differences. The barrier wasn't checked apart from the other terms. In tests, a final mesh 1.6 times as dense moved 9 barriers by 0.01 eV on average (0.4% of their size, and 0.03 eV at most), and 21 vacancies' formation energies by 0.03 eV on average (1.4% of their size, and 0.13 eV at most). Cells of twice the size moved 14 barriers by 0.09 eV on average (3.0% of their size, and 0.39 eV at most), and 12 vacancies' formation energies by 0.07 eV on average (2.3% of their size, and 0.29 eV at most). VASP in our DFT code's place moved 7 barriers by 0.01 eV on average (0.3% of their size, and 0.02 eV at most), and 4 vacancies' formation energies by 0.01 eV on average (0.3% of their size, and 0.02 eV at most). The search can miss a lower path or form. Of 53 routes that a test searched again, twice as hard and with other potentials, 4 ended with a saddle or a resting form over 0.1 eV lower, and 2 with one that much higher, by up to 23% of the barrier. Binding energies are less sure in proportion. The denser mesh moved 7 of them by 0.03 eV on average (9% of their size, and 0.06 eV at most), and the larger cells moved 10 by 0.04 eV (10%, and 0.14 eV at most).", "host": {"name": "Hf", "structure": "hexagonal close-packed", "space_group": "P6_3/mmc (194)", "r²SCAN lattice constants, Å": [3.199, 3.199, 5.047], "r²SCAN bulk modulus, GPa": 110, "supercell": "96 sites, at least 12.79 Å from their images"}, "values": {"migration barrier, eV": {"r²SCAN": 1.0, "PBEsol": 0.98, "RPBE": 0.87, "optB86b-vdW": 0.93}, "vacancy's formation energy, eV": {"r²SCAN": 2.52, "PBEsol": 2.35, "RPBE": 2.25, "optB86b-vdW": 2.32}, "activation energy with equilibrium vacancies, eV": {"r²SCAN": 3.31, "PBEsol": 3.15, "RPBE": 2.93, "optB86b-vdW": 3.08}, "binding energy of the lowest pair, eV": {"r²SCAN": 0.21, "PBEsol": 0.18, "RPBE": 0.18, "optB86b-vdW": 0.17}, "activation energy at a fixed concentration of vacancies, eV": {"r²SCAN": 0.79, "PBEsol": 0.8, "RPBE": 0.68, "optB86b-vdW": 0.76}, "the path's highest hop that moves the guest": {"in which": "the guest moves 4.46 Å", "its top over the lowest pair, eV": {"r²SCAN": 1.0, "PBEsol": 0.98, "RPBE": 0.87, "optB86b-vdW": 0.93}}, "directions": "That barrier is for travel within the (0 0 1) plane or any equivalent. A vacancy that goes further than 5.7 Å from the guest wasn't tried, and might open more directions at that barrier.", "migration barrier in all three dimensions (an upper bound), eV": {"r²SCAN": 1.18, "PBEsol": 1.06, "RPBE": 1.06, "optB86b-vdW": 1.0}, "agreement": "r²SCAN, PBEsol, RPBE and optB86b-vdW put the migration barrier from 0.87 to 1.00 eV, a spread of 13% of r²SCAN's value."}, "rates": {"about": "Each is log₁₀ of a rate in s⁻¹, as ν exp(−E/kT) with that functional's energy. ν is 1.1 THz, the frequency in a sine-shaped well of the limiting hop's r²SCAN height, length and mass. That leaves out the entropy and the number of equivalent hops, which can add two or more decades, and an error of 0.1 eV is 0.75 decades at 400 °C.", "one pair's passages over the highest saddle": {"100 °C": {"r²SCAN": -1.5, "PBEsol": -1.1, "RPBE": 0.3, "optB86b-vdW": -0.5}, "400 °C": {"r²SCAN": 4.5, "PBEsol": 4.7, "RPBE": 5.6, "optB86b-vdW": 5.1}, "800 °C": {"r²SCAN": 7.3, "PBEsol": 7.5, "RPBE": 8.0, "optB86b-vdW": 7.7}}, "one guest atom's, with equilibrium vacancies": {"100 °C": {"r²SCAN": -32.7, "PBEsol": -30.6, "RPBE": -27.5, "optB86b-vdW": -29.5}, "400 °C": {"r²SCAN": -12.8, "PBEsol": -11.6, "RPBE": -9.9, "optB86b-vdW": -11.0}, "800 °C": {"r²SCAN": -3.5, "PBEsol": -2.8, "RPBE": -1.7, "optB86b-vdW": -2.4}}}, "the lowest form, in r²SCAN": {"form": "The guest lies off the sites, 0.7 Å from the nearest. Empty sites: Hf (0.7 Å from the guest), Hf (3.9 Å from the guest).", "guest's nearest atoms' distances, Å": {"Hf": [2.65, 2.65, 2.9, 2.9, 2.96, 2.97, 3.23, 3.24, 3.4]}, "guest's moment, μB": 0.0, "relaxation volume, Å³": -16.3, "atoms around the guest (x y z from it, Å)": "Hf 1.05 2.43 0.00; Hf 2.64 -0.30 0.00; Hf 0.93 -1.26 2.44; Hf -0.63 1.44 2.44; Hf -0.61 1.46 -2.51; Hf 0.96 -1.26 -2.51; Hf 0.92 -3.10 -0.03; Hf -2.23 2.35 -0.03; Hf -2.11 -1.22 2.37; Hf -2.14 -1.24 -2.47"}, "the highest saddle, in r²SCAN": {"on a hop in which": "the guest moves 4.46 Å", "guest's nearest atoms' distances, Å": {"Hf": [2.54, 2.62, 2.78, 2.78, 3.16, 3.2]}, "guest's moment, μB": 0.0, "relaxation volume, Å³": -13.6, "atoms around the guest (x y z from it, Å)": "Hf 0.00 2.47 -0.60; Hf 0.00 -1.47 2.17; Hf -1.58 1.25 1.91; Hf 1.58 1.25 1.91; Hf 0.00 -3.13 -0.44; Hf 0.00 -1.35 -2.90; Hf -1.62 1.40 -3.03; Hf 1.62 1.40 -3.03"}, "path": {"about": "Energies here are r²SCAN's with the quicker settings, over form A, which is the lowest with the final ones. These hops can be repeated without end, and each round advances the guest by 2.77 Å along [2 1 0] on average.", "forms": {"A": {"energy, eV": 0.0, "form": "The guest lies off the sites, 0.7 Å from the nearest. Empty sites: Hf (0.7 Å from the guest), Hf (3.9 Å from the guest)."}, "B": {"energy, eV": 0.05, "form": "The guest is on a site of Hf, 0.65 Å from its centre. Empty site: Hf (3.5 Å from the guest)."}, "C": {"energy, eV": 0.06, "form": "The guest lies off the sites, 0.74 Å from the nearest. Empty sites: Hf (0.7 Å from the guest), Hf (3.8 Å from the guest)."}, "D": {"energy, eV": 0.19, "form": "The guest is on a site of Hf, 0.57 Å from its centre. Empty or shared sites: Hf (3.2 Å from the guest), Hf (3.7 Å from the guest). An atom of Hf lies off the sites, 2.77 Å from the guest."}}, "hops": [{"from": "B", "to": "C", "in which": "an atom of Hf moves 2.86 Å", "top, eV": 0.27}, {"from": "C", "to": "C", "in which": "the guest moves 4.46 Å", "top, eV": 1.02}, {"from": "C", "to": "D", "in which": "an atom of Hf moves 2.26 Å", "top, eV": 0.3}, {"from": "D", "to": "C", "in which": "the guest moves 1.15 Å", "top, eV": 0.25}, {"from": "C", "to": "B", "in which": "an atom of Hf moves 2.86 Å", "top, eV": 0.27}]}, "run_times": ["r²SCAN relaxation of the perfect supercell, in our DFT code (96 atoms): 105 s on 16 vCPUs (AMD EPYC).", "r²SCAN single points at the full cutoff, on the fine mesh with a search for lower electronic states, and on the coarse mesh, in our DFT code, 8 runs (95 to 96 atoms): 66 to 119 s each on one H100.", "single points in PBEsol, RPBE, optB86b-vdW, in our DFT code, 4 runs (95 to 96 atoms): 16 to 70 s each on one H100.", "relaxations of a reference crystal or molecule in each functional, in our DFT code, 4 runs (1 to 2 atoms): 8 to 38 s each on 8 vCPUs (AMD EPYC).", "a search for forms and paths with the learned potential PET-MAD-S 1.6, which only proposes structures (95 atoms): 573 s on 8 vCPUs (Intel Xeon).", "a stretch of the search for the lowest path, which is many r²SCAN relaxations and elastic bands, in our DFT code (95 atoms): 527 s on one H100.", "a search for single sites' forms with the learned potential PET-MAD-S 1.6, which only proposes structures, 2 runs (95 to 96 atoms): 85 to 109 s each on 4 vCPUs (AMD EPYC).", "r²SCAN relaxations of one site, in our DFT code, 2 runs (95 to 96 atoms): 364 to 1,234 s each on 8 vCPUs (AMD EPYC, AMD EPYC 9755)."]}